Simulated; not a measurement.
{"formula": "Au2ZnAl", "space_group": "Cm", "property": "plasma frequency and Fermi velocity", "method": {"name": "r²SCAN", "program": "The DFT code and BoltzTraP2 26.3.1", "known_error": "In our tests on 28 metals, its plasma frequencies missed the measured ones by 13% in the median and were mostly too high, most of all in the magnets Fe and FeSn, at 1.7 and 2.6 times the measured."}, "notes": ["BoltzTraP2 interpolated the bands from 2527 irreducible k-points. The sums over the Fermi surface are at 300 K, without spin–orbit coupling. The plasma frequency is Drude's, unscreened. All electrons are taken to have one mean free path λ, which isn't calculated. Correlations that make electrons heavier are left out."], "caution": "The crystal's structure or ground state is in some doubt; see the notes after the results.", "structure": {"cell": {"a": 9.097, "b": 3.325, "c": 4.4, "beta": 104.63}, "sites": [["Au", "2a", 0, 0, 0], ["Au", "2a", 0.2354, 0, 0.6451], ["Zn", "2a", 0.4927, 0, 0.4886], ["Al", "2a", 0.7384, 0, 0.1532]], "relaxed_in": "r²SCAN", "starting_structure": "a calculated one from the Alexandria database"}, "values": {"plasma_frequency_eV": 7.18, "rms_fermi_velocity_1e5_m_per_s": 12.4, "resistivity_times_mean_free_path_1e-16_ohm_m2": 12.3, "lowest_plasma_frequency_eV": 5.74, "highest_plasma_frequency_eV": 8.16, "resistivity_times_mean_free_path_along_best_axis_1e-16_ohm_m2": 9.55, "resistivity_times_mean_free_path_along_worst_axis_1e-16_ohm_m2": 19.2}, "ground_state": {"method": "r²SCAN", "program": "dft", "energy_above_hull_meV_per_atom": 39, "magnetic_order": "none"}, "notes_on_the_results": {"notes": ["The plasma frequency is 8.16 eV at 6° from the normal to the ab plane, 7.42 along b and 5.74 at 6° from a, with a root mean square of 7.18. On their own k-mesh, these sums have 0.21 states per eV and atom at the Fermi level.", "The resistivity times λ is 9.55 × 10⁻¹⁶ Ω m² at 5° from the normal to the ab plane, 11.4 along b and 19.2 at 5° from a, with a harmonic mean of 12.3.", "The remaining notes are on the crystal's structure and ground state.", "Another structure of this formula, one from Alexandria in space group P4mm, lies 27 meV per atom below the crystal."]}, "run_times": {"this_property": ["r²SCAN single point with band energies, 3 runs (4 atoms, 768 k-points): from 21 s (bands at 368 k-points) to 46 s (bands at 320 k-points) on 4 vCPUs (Intel Xeon), summing to 97 s.", "r²SCAN single point with band energies, 3 runs (4 atoms, 768 k-points): from 10 s (bands at 830 k-points) to 17 s (bands at 1,264 k-points) on 16 vCPUs (Intel Xeon), summing to 42 s.", "BoltzTraP2, band interpolation and Boltzmann transport, 3 runs (4 atoms, 4 bands): from 9 s (368 irreducible k-points) to 41 s (2,527 irreducible k-points) on 4 vCPUs (AMD EPYC), summing to 59 s.", "Together these used 22 vCPU-minutes."]}}